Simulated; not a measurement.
{"formula": "MnNiRuZn", "space_group": "P4mm", "property": "magnetic ground state among collinear orders", "method": {"name": "r²SCAN", "program": "dft", "known_error": "On metals of V to Ni other than oxides and halides in our tests, it told rightly whether a magnet has a net moment or is an antiferromagnet in 82 of 96, made strong magnets' net moments 14% too large on average, and gave moments to 13 of 22 that have no magnetic order. Its competing phases and elements may have used any of our builds. Put on one zero, their energies agreed within 0.13 meV per atom in nine of ten, but about one magnetic run in fifty ended in another state."}, "notes": ["The moments are spins alone, and a site's is that within a sphere whose radius is about 0.4 of its atom's shortest bond.", "The polarisation is averaged over about 0.1 eV.", "Moments that are too large can reverse the polarisation's sign, as they do in iron.", "In our tests r²SCAN made most magnetic metals' net moments too large, a few by over half. A weak moment can be several times too large, and even a large one may not be real."], "caution": "Some of these results are doubtful; see the notes after them.", "values": {"magnetic_order": "ferromagnetic", "kind_of_order_is_decided_in_this_method": true, "net_moment_μB_per_formula_unit": 3.44, "magnetisation_T": 0.8, "site_moments_μB": {"Mn": 3.34, "Ni": 0.65, "Ru": -0.46}, "spin_polarisation_at_fermi_level_percent": 58, "list_of_orders": [{"order": "parallel spins", "energy_meV_per_magnetic_atom": 0}, {"order": "spins opposed in none of the Mn–Mn pairs at 2.93 Å and 1/3 at 5.87 Å", "energy_meV_per_magnetic_atom": 7.2}, {"order": "spins opposed in 1/4 of the Mn–Mn pairs at 2.93 Å and 1/3 at 5.87 Å", "energy_meV_per_magnetic_atom": 28}, {"order": "spins opposed in half of the Mn–Mn pairs at 2.93 Å and all at 5.87 Å", "energy_meV_per_magnetic_atom": 48}, {"order": "spins opposed in all of the Mn–Mn pairs at 2.93 Å and 1/3 at 5.87 Å", "energy_meV_per_magnetic_atom": 71}]}, "structure": {"cell": {"a": 2.93, "c": 5.877}, "sites": [["Mn", "1a", 0, 0, 0], ["Ni", "1b", 0.5, 0.5, 0.243], ["Ru", "1b", 0.5, 0.5, 0.7521], ["Zn", "1a", 0, 0, 0.4764]], "relaxed_in": "r²SCAN", "starting_structure": "a calculated one from the Alexandria database"}, "ground_state": {"method": "r²SCAN", "program": "dft", "energy_above_hull_meV_per_atom": 47}, "notes_on_the_results": {"notes": ["By their coarse meshes of k-points, the list's energies can be several meV off.", "The opposed moments on Ru are too small to count in the order's name, and over 0.5 μB they would make it ferrimagnetic.", "This is the lowest state found from nine collinear starts. The list's distances and energies, per Mn or Ni atom, are from rougher runs with fewer k-points, on the structure relaxed from parallel spins. With the two compared states relaxed and with the full k-points, the best other state lies 6.2 meV per Mn or Ni atom higher. The list leaves out further states, from +71 up."]}}